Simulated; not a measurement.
{"formula": "Ba6SeS4", "space_group": "Cmcm", "property": "band gap", "method": {"name": "HSE06, without phonons or spin–orbit coupling", "program": "dft", "known_error": "In our tests HSE06 left no gap in two magnets that are measured to have one of about 1 eV or more."}, "notes": ["The calculation keeps the crystal's symmetry, so it could miss a gap that needs orbitals or charges to order, or atoms to pair.", "The remaining notes are on the crystal's structure and ground state.", "r²SCAN+rVV10 can give a metal moments that are too large, or that the real one lacks, and can choose the wrong order."], "caution": "The crystal's structure or ground state is in some doubt; see the notes after the results.", "values": {"band_gap_eV": 0.0}, "structure": {"cell": {"a": 4.51, "b": 14.815, "c": 22.857}, "sites": [["Ba", "4a", 0, 0, 0], ["Ba", "4c", 0, 0.1763, 0.25], ["Ba", "8f", 0, 0.2754, 0.5812], ["Ba", "8f", 0, 0.4559, 0.1637], ["Se", "4c", 0, 0.8419, 0.25], ["S", "8f", 0, 0.0907, 0.126], ["S", "8f", 0, 0.3622, 0.0432]], "relaxed_in": "r²SCAN+rVV10", "starting_structure": "a calculated one from the Alexandria database"}, "ground_state": {"method": "r²SCAN+rVV10", "program": "dft", "energy_above_hull_meV_per_atom": 62, "band_gap_eV": 0.0, "magnetic_order": "ferromagnetic", "kind_of_order_is_decided_in_this_method": false}, "notes_on_the_results": {"notes": ["Neither spin has a gap at the Fermi level in HSE06.", "The remaining notes are on the crystal's structure and ground state.", "The magnetic order is undecided, since a rougher run with opposed spins, which are slight within the atomic spheres, ended near or below parallel spins and wasn't followed up."]}, "run_times": {"this_property": ["HSE06 single point with band energies (22 atoms, 15 k-points, bands at 9 k-points, spin-polarised): 91 s on 32 vCPUs (Intel Xeon)."]}}